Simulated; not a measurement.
{"formula": "CsLiMgPo2", "space_group": "I-4m2", "property": "refractive index and optical absorption", "method": {"name": "r²SCAN with spin–orbit coupling, by independent particles, with the shift that would give HSE06's gap without the coupling, and without excitons, local fields or phonons", "program": "dft", "known_error": "In our tests it missed 15 measured gaps of compounds of Tl, Pb or Bi by 0.4 eV on average, mostly too low, and eight refractive indices were 4% too high."}, "notes": ["Each transition is smeared by 0.1 eV, which limits how well an onset is placed.", "The remaining notes are on the crystal's structure and ground state.", "Nearly all the compounds of Po from which the hull is built are copies of like elements' compounds, so a missing competing phase is likelier than usual.", "Without spin–orbit coupling, the gap in r²SCAN+rVV10 of a compound of Pb, Bi or Po can be far wider than the real one, as it is in PbTe and Bi₂Te₃.", "With spin–orbit coupling a gap in r²SCAN+rVV10 is usually too narrow, so it needn't be nearer the real one than the gap without."], "caution": "Some of these results are doubtful; see the notes after them.", "values": {"refractive_index_at_long_wavelengths": 2.44, "electronic_permittivity": 5.94, "refractive_index_at_589_nm": 2.73, "refractive_index_at_589_nm_by_polarisation": {"across c": 2.75, "along c": 2.71}, "birefringence_at_long_wavelengths": 0.013, "birefringence_at_589_nm": 0.042, "abbe_number": null, "onset_of_direct_absorption_at_1_per_μm_eV": 1.69, "onset_above_band_gap_eV": 0.07, "onset_of_direct_absorption_at_10_per_μm_eV": 2.89, "direct_absorption_at_589_nm_per_μm": 3.4, "efficiency_of_an_ideal_solar_cell_0.5_μm_thick_by_direct_absorption_percent": 27.2}, "structure": {"cell": {"a": 4.718, "c": 15.833}, "sites": [["Cs", "2a", 0, 0, 0], ["Li", "2c", 0, 0.5, 0.25], ["Mg", "2d", 0, 0.5, 0.75], ["Po", "4e", 0, 0, 0.3566]], "relaxed_in": "r²SCAN+rVV10", "starting_structure": "a guess, made by putting other elements into another crystal's structure, with its cell estimated from like compounds, by learned potentials and a fit to DFT's volumes"}, "ground_state": {"method": "r²SCAN+rVV10", "program": "dft", "energy_above_hull_meV_per_atom": 0, "magnetic_order": "none"}, "notes_on_the_results": {"notes": ["Every transition is moved up by 0.09 eV, which without the coupling would make the least direct gap 2.31 eV, as in HSE06. The coupling narrows r²SCAN's least direct gap by 0.68 eV, to 1.54 eV, which the shift makes 1.63 eV. It narrows r²SCAN's band gap by 0.65 eV, and the same change turns the 2.28 eV in HSE06 into 1.63 eV.", "The polarisations' onsets lie close together: their spread, from where one reaches 1 per μm to where all do, is 0.03 eV.", "Up to 9 eV, the mean ε₂, smoothed by 0.1 eV, has a peak of 8.6 at 4.5 eV.", "Light of 589 nm lies above the direct gap, so the index there is the real part of a complex one, which we haven't tested and which can change fast with the wavelength. The mean index rises by 0.1148 from 656 to 486 nm, for an Abbe number of 15.1, which doesn't count, since the crystal absorbs at or near those wavelengths.", "Sunlight (AM1.5G) offers 24.7 mA/cm² above the band gap of 1.63 eV, of which a film 500 nm thick on a mirror, with no reflection at its front, absorbs 22.3. With only the radiative loss of a perfect absorber with that gap, a film's efficiency would be 27.2%.", "Without the coupling, by the same functional and shift, absorption would reach 1 per μm at 2.36 eV, which is 0.08 eV above its band gap of 2.28 eV; the index at 589 nm would be 2.61; a film's efficiency would be 14.6%."]}, "run_times": {"this_property": ["r²SCAN single point, 2 runs (5 atoms): 5 s (75 k-points) and 9 s (243 k-points) on 4 vCPUs (Intel Xeon).", "r²SCAN single point with band energies, 2 runs (5 atoms, 75 k-points): 7 s (bands at 10 k-points) and 14 s (bands at 39 k-points) on 4 vCPUs (Intel Xeon).", "HSE06 single point with band energies, 2 runs (5 atoms, 75 k-points): 14 s (bands at 1 k-point) and 28 s (bands at 3 k-points) on 16 vCPUs (Intel Xeon).", "r²SCAN+SOC single point with band energies (5 atoms, 75 k-points, with a search for the band edges over many further k-points): 35 s on 16 vCPUs (Intel Xeon).", "r²SCAN+SOC single point with independent-particle optics (5 atoms, 147 k-points, 18,375-point k-mesh for the optics, 62 empty bands): 19 min on 32 vCPUs (Intel Xeon).", "r²SCAN single point with independent-particle optics (5 atoms, 147 k-points, 18,375-point k-mesh for the optics, 31 empty bands): 3.5 min on 16 vCPUs (Intel Xeon).", "r²SCAN single point with independent-particle optics (5 atoms, 100 k-points, 31 empty bands, k·p interpolation between the k-points): 91 s on 4 vCPUs (AMD EPYC).", "Together these used 12 vCPU-hours."]}}